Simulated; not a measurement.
{"formula": "ThP4O12", "space_group": "P-1", "property": "electric field gradients and quadrupole couplings", "method": {"name": "r²SCAN", "program": "dft", "known_error": "In our tests on 74 crystals, 83 quadrupole couplings of various elements lay typically 10% from the measured ones, and within 25% four times in five, though small ones can be far off."}, "notes": ["The gradients are for atoms at rest. Vzz is the tensor's principal value of largest size. A coupling is the size of eQVzz/h, for the isotope's tabulated quadrupole moment Q (Stone, IAEA, INDC(NDS)-0833, 2021). A site's number counts its element's sites in the structure's order.", "Spin–orbit coupling is left out, which can move the gradients at and beside Th. In our tests it moved some heavy elements' by next to nothing, and Bi's in Bi₂Se₃ by over half.", "We haven't compared a gradient at Th1 and Th2 with measurement, so the known error doesn't cover it.", "The remaining notes are on the crystal's structure and ground state.", "The gap in r²SCAN is typically 20 to 30% too narrow, by our tests.", "With spin–orbit coupling a gap in r²SCAN is usually too narrow, so it needn't be nearer the real one than the gap without."], "caution": "Some of these results are doubtful; see the notes after them.", "values": {"sites": {"Th1": {"Vzz_1e21_V_per_m2": 13.9, "asymmetry": 0.87, "isotope": "229Th", "quadrupole_coupling_size_MHz": 1042, "highest_NQR_line_MHz": 281}, "Th2": {"Vzz_1e21_V_per_m2": 28.0, "asymmetry": 0.28, "isotope": "229Th", "quadrupole_coupling_size_MHz": 2108, "highest_NQR_line_MHz": 623}, "P1": {"Vzz_1e21_V_per_m2": -6.7, "asymmetry": 0.78}, "P2": {"Vzz_1e21_V_per_m2": -6.79, "asymmetry": 0.7}, "P3": {"Vzz_1e21_V_per_m2": -7.13, "asymmetry": 0.75}, "P4": {"Vzz_1e21_V_per_m2": -6.82, "asymmetry": 0.77}, "P5": {"Vzz_1e21_V_per_m2": -6.86, "asymmetry": 0.61}, "P6": {"Vzz_1e21_V_per_m2": -6.86, "asymmetry": 0.73}, "P7": {"Vzz_1e21_V_per_m2": -6.92, "asymmetry": 0.78}, "P8": {"Vzz_1e21_V_per_m2": -6.99, "asymmetry": 0.67}, "O1": {"Vzz_1e21_V_per_m2": 9.02, "asymmetry": 0.11, "Vzz_axis": "towards a neighbouring P", "isotope": "17O", "quadrupole_coupling_size_MHz": 5.58, "highest_NQR_line_MHz": 1.67}, "O2": {"Vzz_1e21_V_per_m2": 14.4, "asymmetry": 0.35, "Vzz_axis": "at 20° to its shortest bond (to P)", "isotope": "17O", "quadrupole_coupling_size_MHz": 8.91, "highest_NQR_line_MHz": 2.61}, "O3": {"Vzz_1e21_V_per_m2": 13.2, "asymmetry": 0.43, "Vzz_axis": "at 25° to its shortest bond (to P)", "isotope": "17O", "quadrupole_coupling_size_MHz": 8.16, "highest_NQR_line_MHz": 2.37}, "O4": {"Vzz_1e21_V_per_m2": 9.19, "asymmetry": 0.16, "Vzz_axis": "along c (towards a neighbouring P)", "isotope": "17O", "quadrupole_coupling_size_MHz": 5.69, "highest_NQR_line_MHz": 1.7}, "O5": {"Vzz_1e21_V_per_m2": 9.2, "asymmetry": 0.04, "Vzz_axis": "towards a neighbouring P", "isotope": "17O", "quadrupole_coupling_size_MHz": 5.69, "highest_NQR_line_MHz": 1.71}, "O6": {"Vzz_1e21_V_per_m2": 14.3, "asymmetry": 0.2, "Vzz_axis": "at 18° to its shortest bond (to P)", "isotope": "17O", "quadrupole_coupling_size_MHz": 8.87, "highest_NQR_line_MHz": 2.64}, "O7": {"Vzz_1e21_V_per_m2": 9.22, "asymmetry": 0.17, "Vzz_axis": "towards a neighbouring P", "isotope": "17O", "quadrupole_coupling_size_MHz": 5.7, "highest_NQR_line_MHz": 1.7}, "O8": {"Vzz_1e21_V_per_m2": 8.59, "asymmetry": 0.21, "Vzz_axis": "towards a neighbouring P", "isotope": "17O", "quadrupole_coupling_size_MHz": 5.32, "highest_NQR_line_MHz": 1.58}, "O9": {"Vzz_1e21_V_per_m2": 9.24, "asymmetry": 0.18, "Vzz_axis": "towards a neighbouring P", "isotope": "17O", "quadrupole_coupling_size_MHz": 5.72, "highest_NQR_line_MHz": 1.7}, "O10": {"Vzz_1e21_V_per_m2": 9.05, "asymmetry": 0.03, "Vzz_axis": "towards a neighbouring P", "isotope": "17O", "quadrupole_coupling_size_MHz": 5.6, "highest_NQR_line_MHz": 1.68}, "O11": {"Vzz_1e21_V_per_m2": 8.98, "asymmetry": 0.22, "Vzz_axis": "towards a neighbouring P", "isotope": "17O", "quadrupole_coupling_size_MHz": 5.56, "highest_NQR_line_MHz": 1.65}, "O12": {"Vzz_1e21_V_per_m2": 8.86, "asymmetry": 0.06, "Vzz_axis": "towards a neighbouring P", "isotope": "17O", "quadrupole_coupling_size_MHz": 5.48, "highest_NQR_line_MHz": 1.64}, "O13": {"Vzz_1e21_V_per_m2": 9.29, "asymmetry": 0.09, "Vzz_axis": "towards a neighbouring P", "isotope": "17O", "quadrupole_coupling_size_MHz": 5.75, "highest_NQR_line_MHz": 1.72}, "O14": {"Vzz_1e21_V_per_m2": 9.0, "asymmetry": 0.16, "Vzz_axis": "towards a neighbouring P", "isotope": "17O", "quadrupole_coupling_size_MHz": 5.57, "highest_NQR_line_MHz": 1.66}, "O15": {"Vzz_1e21_V_per_m2": 14.9, "asymmetry": 0.1, "Vzz_axis": "at 16° to its shortest bond (to P)", "isotope": "17O", "quadrupole_coupling_size_MHz": 9.21, "highest_NQR_line_MHz": 2.76}, "O16": {"Vzz_1e21_V_per_m2": 13.9, "asymmetry": 0.24, "Vzz_axis": "at 21° to its shortest bond (to P)", "isotope": "17O", "quadrupole_coupling_size_MHz": 8.59, "highest_NQR_line_MHz": 2.55}, "O17": {"Vzz_1e21_V_per_m2": 8.84, "asymmetry": 0.11, "Vzz_axis": "towards a neighbouring P", "isotope": "17O", "quadrupole_coupling_size_MHz": 5.47, "highest_NQR_line_MHz": 1.64}, "O18": {"Vzz_1e21_V_per_m2": 14.5, "asymmetry": 0.2, "Vzz_axis": "at 18° to its shortest bond (to P)", "isotope": "17O", "quadrupole_coupling_size_MHz": 9.0, "highest_NQR_line_MHz": 2.68}, "O19": {"Vzz_1e21_V_per_m2": 9.13, "asymmetry": 0.24, "Vzz_axis": "towards a neighbouring P", "isotope": "17O", "quadrupole_coupling_size_MHz": 5.65, "highest_NQR_line_MHz": 1.68}, "O20": {"Vzz_1e21_V_per_m2": 14.3, "asymmetry": 0.34, "Vzz_axis": "at 20° to its shortest bond (to P)", "isotope": "17O", "quadrupole_coupling_size_MHz": 8.88, "highest_NQR_line_MHz": 2.6}, "O21": {"Vzz_1e21_V_per_m2": 9.45, "asymmetry": 0.13, "Vzz_axis": "towards a neighbouring P", "isotope": "17O", "quadrupole_coupling_size_MHz": 5.85, "highest_NQR_line_MHz": 1.75}, "O22": {"Vzz_1e21_V_per_m2": 9.55, "asymmetry": 0.12, "Vzz_axis": "towards a neighbouring P", "isotope": "17O", "quadrupole_coupling_size_MHz": 5.91, "highest_NQR_line_MHz": 1.77}, "O23": {"Vzz_1e21_V_per_m2": 9.51, "asymmetry": 0.12, "Vzz_axis": "towards a neighbouring P", "isotope": "17O", "quadrupole_coupling_size_MHz": 5.88, "highest_NQR_line_MHz": 1.76}, "O24": {"Vzz_1e21_V_per_m2": 14.3, "asymmetry": 0.29, "Vzz_axis": "at 19° to its shortest bond (to P)", "isotope": "17O", "quadrupole_coupling_size_MHz": 8.88, "highest_NQR_line_MHz": 2.62}}}, "structure": {"cell": {"a": 8.272, "b": 8.814, "c": 14.698, "alpha": 78.44, "beta": 74.81, "gamma": 62.29}, "sites": [["Th", "2i", 0.0926, 0.1609, 0.1098], ["Th", "2i", 0.3726, 0.3268, 0.3921], ["P", "2i", 0.1124, 0.3522, 0.6413], ["P", "2i", 0.1196, 0.0784, 0.3687], ["P", "2i", 0.2347, 0.7459, 0.4952], ["P", "2i", 0.2485, 0.0133, 0.7432], ["P", "2i", 0.2662, 0.7224, 0.0204], ["P", "2i", 0.303, 0.469, 0.7463], ["P", "2i", 0.3768, 0.3744, 0.1231], ["P", "2i", 0.3969, 0.134, 0.8671], ["O", "2i", 0.0742, 0.4979, 0.3468], ["O", "2i", 0.0904, 0.7917, 0.5936], ["O", "2i", 0.0924, 0.2011, 0.7173], ["O", "2i", 0.1343, 0.0668, 0.267], ["O", "2i", 0.1296, 0.5945, 0.8004], ["O", "2i", 0.1291, 0.9003, 0.4232], ["O", "2i", 0.1549, 0.9243, 0.8179], ["O", "2i", 0.1616, 0.6765, 0.9708], ["O", "2i", 0.1653, 0.8834, 0.0684], ["O", "2i", 0.2013, 0.2873, 0.5461], ["O", "2i", 0.2197, 0.3574, 0.1021], ["O", "2i", 0.2246, 0.1769, 0.9417], ["O", "2i", 0.2438, 0.5886, 0.4671], ["O", "2i", 0.2544, 0.1226, 0.3934], ["O", "2i", 0.2592, 0.3863, 0.6745], ["O", "2i", 0.3568, 0.5665, 0.096], ["O", "2i", 0.3578, 0.9284, 0.6544], ["O", "2i", 0.3844, 0.0541, 0.7825], ["O", "2i", 0.4098, 0.745, 0.5042], ["O", "2i", 0.4097, 0.3063, 0.8143], ["O", "2i", 0.4137, 0.3222, 0.2207], ["O", "2i", 0.421, 0.9806, 0.1052], ["O", "2i", 0.445, 0.5276, 0.6896], ["O", "2i", 0.4432, 0.7341, 0.9504]], "relaxed_in": "r²SCAN", "starting_structure": "a calculated one from the Materials Project"}, "ground_state": {"method": "r²SCAN", "program": "dft", "energy_above_hull_meV_per_atom": 0, "magnetic_order": "none"}, "notes_on_the_results": {"notes": ["By Löwdin's projections, O15's p orbital along the axis of Vzz holds 1.48 electrons, and the two across it 1.83 each on average; O18's p orbital along the axis of Vzz holds 1.48 electrons, and the two across it 1.82 each on average; O2's p orbital along the axis of Vzz holds 1.48 electrons, and the two across it 1.82 each on average. These counts move charge from anions to cations, so they compare only between sites with like neighbours, and to about 0.03 electron. In our tests such counts followed large changes of a gradient, but not always those of about 10%.", "Where the asymmetry is near 1, Vzz's sign and axis say little.", "The remaining notes are on the crystal's structure and ground state.", "The ground state's band edges weren't searched for again with spin–orbit coupling, so its gap with that may be too wide."]}, "run_times": {"this_property": ["r²SCAN single point with electric field gradients (68 atoms, 60 k-points): 60 s on 16 vCPUs (AMD EPYC).", "r²SCAN single point (68 atoms, 60 k-points): 90 s on 16 vCPUs (AMD EPYC).", "Together these used 40 vCPU-minutes."]}}